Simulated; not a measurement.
{"formula": "ReBrCl3", "space_group": "C2/m", "property": "orbital make-up of the electronic states", "method": {"name": "r²SCAN+rVV10, with Löwdin's projections of the states", "program": "our DFT code", "known_error": "In our tests on 61 crystals, our DFT code and VASP agreed within 0.05 eV on a centre and 1 point on a share nine times in ten, but another choice of orbitals often changes a share by 10 to 60% of itself, and typically moves a centre by 0.1 eV, or by 0.3 for an early metal's d and 0.7 for a metal's p."}, "notes": ["Our DFT code projects the states on free atoms' orbitals, made orthogonal by Löwdin's method, and our own script averages over energy, so counts and shares are approximate.", "A shell's centre is the mean energy of the middle 80% of its filled states, over all its element's atoms, and its marks are the means around their 10% and 90% points. Its count includes its share of the bonds, so a formally empty shell has one too.", "Energies are from the valence-band top, and states are counted down to −12 eV, or −17 for Br 4p and Cl 3p. A shell may have gaps between its marks, so its centre is a mean and needn't be a level. Weight in a distant band can pull a mark far out, and the centre too.", "The shares of the highest filled and the lowest empty state are means over any states that are degenerate with them. Those within 0.3 eV can differ, since a flatter band nearby can outweigh that state.", "The rest of the states lies in shells that aren't named, such as most elements' outer s, or in no orbital, as between the atoms. Most metals' empty p shells aren't projected on, so their neighbours' counts and shares take in part of that weight.", "These states are calculated without spin–orbit coupling, which would split Br 4p and Re 5d.", "The remaining notes are on the crystal's structure and ground state.", "The crystal's structure is within 0.1 Å of space group Immm.", "Without a U, the gap in r²SCAN+rVV10 of a compound with moments on an open d shell can be several times too narrow.", "With spin–orbit coupling a gap in r²SCAN+rVV10 is usually too narrow, so it needn't be nearer the real one than the gap without.", "The magnetic orders were compared without spin–orbit coupling, which is strong on Re, and can change which is lowest.", "r²SCAN+rVV10 can choose the wrong magnetic order, or give one to a crystal that really has none."], "values": {"filled_shells": {"Re 5d": {"electrons_per_atom": 5.2, "centre_eV": -3.46, "lower_mark_eV": -6.0, "upper_mark_eV": -0.2}, "Br 4p": {"electrons_per_atom": 5.1, "centre_eV": -3.12, "lower_mark_eV": -5.4, "upper_mark_eV": -1.2}, "Cl 3p": {"electrons_per_atom": 5.3, "centre_eV": -3.27, "lower_mark_eV": -5.9, "upper_mark_eV": -1.0}}, "shares_within_0.3_eV_of_the_valence_band_top_percent": {"Re 5d": 48, "Cl 3p": 45, "Br 4p": 5, "the rest": 1}, "shares_within_0.3_eV_of_the_conduction_band_bottom_percent": {"Re 5d": 70, "Cl 3p": 25, "Br 4p": 2, "the rest": 3}, "shares_of_the_highest_filled_state_percent": {"Re 5d": 46, "Cl 3p": 42, "Br 4p": 11, "the rest": 1}, "shares_of_the_lowest_empty_state_percent": {"Re 5d": 71, "Cl 3p": 25, "Br 4p": 1, "the rest": 3}}, "structure": {"cell": {"a": 12.011, "b": 6.563, "c": 7.945, "beta": 130.86}, "sites": [["Re", "4g", 0, 0.203, 0], ["Br", "4i", 0.3111, 0, 0.8162], ["Cl", "4i", 0.2121, 0, 0.2067], ["Cl", "8j", 0.0035, 0.2352, 0.2915]], "relaxed_in": "r²SCAN+rVV10", "starting_structure": "a calculated one, made by putting other elements into a structure from the Materials Project or the Crystallography Open Database and relaxing it with the learned potential PET-OMat"}, "ground_state": {"method": "r²SCAN+rVV10", "program": "our DFT code", "energy_above_hull_meV_per_atom": 4, "magnetic_order": "antiferromagnetic"}, "run_times": {"this_property": ["Our DFT code, r²SCAN+rVV10 single point with density of states (20 atoms, 75 k-points, 500-point k-mesh for the density of states, spin-polarised): 94 s on 16 vCPUs (Intel Xeon)."]}}